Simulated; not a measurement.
{"formula": "BaIn2Sn9", "space_group": "R-3m", "property": "Mössbauer parameters", "of": {"nucleus": "119Sn"}, "method": {"name": "r²SCAN", "program": "dft", "known_error": "In our tests its isomer shifts missed 27 measured ones by 0.12 mm/s on average, and its splittings were typically a quarter off, and too large for tin(II)."}, "notes": ["The parameters are for atoms at rest. Velocities are for the γ ray of 23.87 keV. The splitting has the sign of eQVzz, for the excited level's tabulated quadrupole moment Q of −132 mb (Stone, IAEA, INDC(NDS)-0833, 2021). A site's number counts its element's sites in the structure's order.", "The isomer shift is against CaSnO₃ or SnO₂, from the density at the nucleus by a straight line that is fitted to the measured shifts of 27 sites. How well it ranks similar crystals hasn't been tested.", "Spin–orbit coupling is left out, which can move the gradients at and beside In and Sn. In our tests it moved some heavy elements' by next to nothing, and Bi's in Bi₂Se₃ by over half.", "The remaining notes are on the crystal's structure and ground state.", "r²SCAN puts grey tin, the reference for Sn, about 0.1 eV per atom too far below white tin, the metal (against the real difference in Mehl et al., arXiv:2010.07168). So a metal's formation energy can be about 0.1 eV too high for each Sn atom, as our fit to measured intermetallics also finds, with a wide scatter. That changes its energy above the hull only where elemental Sn is a competing phase."], "caution": "Some of these results are doubtful; see the notes after them.", "structure": {"cell": {"a": 6.641, "c": 28.896}, "sites": [["Ba", "3a", 0, 0, 0], ["In", "6c", 0, 0, 0.1412], ["Sn", "3b", 0, 0, 0.5], ["Sn", "6c", 0, 0, 0.344], ["Sn", "18h", 0.1533, 0.8467, 0.2455]], "relaxed_in": "r²SCAN", "starting_structure": "a calculated one from the Alexandria database"}, "values": {"sites": {"Sn1": {"isomer_shift_mm_per_s": 2.64, "quadrupole_splitting_mm_per_s": 0.32, "Vzz_1e21_V_per_m2": -3.88, "asymmetry": 0, "Vzz_axis": "along c"}, "Sn2": {"isomer_shift_mm_per_s": 2.73, "quadrupole_splitting_mm_per_s": -0.09}, "Sn3": {"isomer_shift_mm_per_s": 2.68, "quadrupole_splitting_mm_per_s": 0.14, "Vzz_1e21_V_per_m2": -1.68, "asymmetry": 0.5, "Vzz_axis": "at 14° to its shortest bond (to Sn)"}}, "mean_isomer_shift_mm_per_s": 2.68}, "ground_state": {"method": "r²SCAN", "program": "dft", "energy_above_hull_meV_per_atom": 215, "magnetic_order": "none"}, "notes_on_the_results": {"notes": ["At Sn2, a coarser mesh of k-points changes the quadrupole splitting by 0.03 mm/s.", "So its gradient, in 10²¹ V/m², isn't given as a value: Vzz = +1.05 along c and η = 0.", "At Sn3, a coarser mesh of k-points changes the quadrupole splitting by 0.03 mm/s.", "By Löwdin's projections, Sn1's valence shell holds 1.56 s and 2.41 p electrons, of which the p orbital along the axis of Vzz holds 0.81 electrons, and the two across it 0.80 each on average; Sn2's valence shell holds 1.61 s and 2.45 p electrons, of which the p orbital along the axis of Vzz holds 0.79 electrons, and the two across it 0.83 each on average; Sn3's valence shell holds 1.59 s and 2.42 p electrons, of which the p orbital along the axis of Vzz holds 0.81 electrons, and the two across it 0.80 each on average. These counts move charge from anions to cations, so they compare only between sites with like neighbours, and to about 0.03 electron. In our tests an imbalance of under 0.2 electron followed the gradient poorly. In a few test crystals an s electron was worth about +3.6 mm/s of shift, and a p electron −0.4."]}, "run_times": {"this_property": ["r²SCAN single point with electric field gradients (12 atoms, 675 k-points): 16 s on 16 vCPUs (Intel Xeon).", "r²SCAN single point with electric field gradients (12 atoms, 256 k-points): 34 s on 4 vCPUs (Intel Xeon).", "r²SCAN single point (12 atoms, 256 k-points): 81 s on 4 vCPUs (Intel Xeon).", "Together these used 12 vCPU-minutes."]}}